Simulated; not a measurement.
{"formula": "La5Al", "space_group": "Cmmm", "property": "Bader charges", "method": {"name": "r²SCAN, with Bader's analysis of the density", "program": "our DFT code", "known_error": "In our tests on over 100 crystals, our DFT code's and VASP's mean charges of an element differed by 0.01 e in the median, and by about 0.3 e at most, in perchlorates, where our DFT code's match a calculation with all the electrons."}, "notes": ["Sites are numbered by element in the order of the structure's list, and are given only where an element's atoms differ by 0.05 e or more.", "A Bader charge is not an oxidation state: in a salt it's usually smaller, and in an alloy it also counts how the atoms share the space.", "Our own script averages the atoms' charges, and gives any maximum of the density on a bond between two like atoms of a non-metal or metalloid to those atoms.", "Electrons between the atoms, as in an electride, count as an atom's unless the density has a maximum there."], "caution": "The crystal's structure or ground state is in some doubt; see the notes after the results.", "structure": {"cell": {"a": 4.982, "b": 15.964, "c": 4.97}, "sites": [["La", "2a", 0, 0, 0], ["La", "4i", 0, 0.3481, 0], ["La", "4j", 0, 0.1654, 0.5], ["Al", "2c", 0.5, 0, 0.5]], "relaxed_in": "r²SCAN", "starting_structure": "a calculated one from the Alexandria database"}, "values": {"mean_charges_e": {"La": 0.3, "Al": -1.51}, "charges_of_unlike_sites_e": {"La1": 0.43, "La2": 0.34, "La3": 0.2}, "mean_basin_volumes_Å3": {"La": 32.3, "Al": 36.0}}, "ground_state": {"method": "r²SCAN", "program": "our DFT code", "energy_above_hull_meV_per_atom": 62, "magnetic_order": "none"}, "notes_on_the_results": {"notes": ["The remaining notes are on the crystal's structure and ground state.", "Another structure of this formula, one from Alexandria in space group Cm, lies 10 meV per atom below the crystal."]}, "run_times": {"this_property": ["Our DFT code, r²SCAN single point with Bader charges (6 atoms, 480 k-points): 20 s on 4 vCPUs (AMD EPYC)."]}}